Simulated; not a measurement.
{"formula": "Ag2MgTiS4", "space_group": "I-4", "property": "electronic permittivity and Born charges", "method": {"name": "HSE06 perturbation theory, with the ions held, on the structure from r²SCAN", "program": "dft", "known_error": "In our tests of HSE06 on 19 crystals without moments, the electronic permittivity was typically 2% from the measured one, and at worst 35% too low."}, "notes": ["The indices and the reflectance, at normal incidence, hold well below the gap and above the vibrations, and the polarisability is by Clausius and Mossotti's relation. A single permittivity is a mean over directions, and the single index and the reflectance follow from the mean electronic permittivity. The principal indices are listed lowest first, and the birefringence is their spread.", "Tensors have x along a and y in the plane of a and b, and a Born tensor is that of the atom at its site's listed position, with a row for each direction of the field. An element's sites are numbered in the structure's order.", "The structure's stability wasn't tested in HSE06.", "The remaining notes are on the crystal's structure and ground state.", "r²SCAN puts Cu's and Ag's filled d levels too high, so such a compound's gap is typically 0.6 to 1.1 eV too narrow, and can close."], "values": {"electronic_permittivity": 5.87, "refractive_index": 2.42, "principal_refractive_indices": [2.371, 2.449, 2.449], "birefringence": 0.079, "reflectance_below_the_gap": 0.173, "electronic_polarisability_Å3_per_formula_unit": 26.8, "electronic_permittivity_tensor": [[6.0, 0, 0], [0, 6.0, 0], [0, 0, 5.62]], "born_charges_e": [{"site": "Ag1", "mean": 1.03, "tensor": [[0.96, 0.02, 0], [-0.02, 0.96, 0], [0, 0, 1.17]]}, {"site": "Ag2", "mean": 1.04, "tensor": [[1.26, 0.07, 0], [-0.07, 1.26, 0], [0, 0, 0.6]]}, {"site": "Mg", "mean": 2.21, "tensor": [[2.02, -0.42, 0], [0.42, 2.02, 0], [0, 0, 2.6]]}, {"site": "Ti", "mean": 3.58, "tensor": [[3.67, -0.34, 0], [0.34, 3.67, 0], [0, 0, 3.39]]}, {"site": "S", "mean": -1.97, "tensor": [[-1.89, 0.88, 0.91], [0.54, -2.07, -0.97], [0.57, -0.92, -1.94]]}]}, "structure": {"cell": {"a": 5.747, "c": 10.998}, "sites": [["Ag", "2a", 0, 0, 0], ["Ag", "2c", 0, 0.5, 0.25], ["Mg", "2b", 0, 0, 0.5], ["Ti", "2d", 0, 0.5, 0.75], ["S", "8g", 0.2212, 0.2632, 0.6307]], "relaxed_in": "r²SCAN", "starting_structure": "a calculated one from the Alexandria database"}, "ground_state": {"method": "r²SCAN", "program": "dft", "energy_above_hull_meV_per_atom": 27, "magnetic_order": "none"}, "run_times": {"this_property": ["HSE06 single point (8 atoms, 3×3×3 k-mesh): 14 s on 16 vCPUs (Intel Xeon).", "HSE06 DFPT permittivity and Born charges with their ground state (8 atoms, 3×3×3 k-mesh, further k-points of its own for the field's response): 34 s on 16 vCPUs (Intel Xeon).", "Together these used 13 vCPU-minutes."]}}